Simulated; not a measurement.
{"formula": "CaMg3Rh4", "space_group": "P4/mmm", "property": "orbital make-up of the electronic states", "method": {"name": "r²SCAN, with Löwdin's projections of the states", "program": "our DFT code", "known_error": "In our tests on 61 crystals, our DFT code and VASP agreed within 0.05 eV on a centre and 1 point on a share nine times in ten, but another choice of orbitals often changes a share by 10 to 60% of itself, and typically moves a centre by 0.1 eV, or by 0.3 for an early metal's d and 0.7 for a metal's p."}, "notes": ["Our DFT code projects the states on free atoms' orbitals, made orthogonal by Löwdin's method, and our own script averages over energy, so counts and shares are approximate.", "A shell's centre is the mean energy of the middle 80% of its filled states, over all its element's atoms, and its marks are the means around their 10% and 90% points. Its count includes its share of the bonds, so a formally empty shell has one too.", "Energies are from the Fermi level, and states are counted down to −12 eV. A shell may have gaps between its marks, so its centre is a mean and needn't be a level. Weight in a distant band can pull a mark far out, and the centre too.", "Densities of states are of both spins, and are converged to about 5%, except beside narrow peaks and in dips. Those at the Fermi level are averaged over about 0.1 eV, so beside a steep edge they take in its tail.", "The rest of the states lies in shells that aren't named, such as most elements' outer s, or in no orbital, as between the atoms. Most metals' empty p shells aren't projected on, so their neighbours' counts and shares take in part of that weight.", "The empty d shell of Ca is projected on for the shares, and not for the counts.", "The d shell of Ca is wide enough to take in part of the neighbours' states, so its weight at the Fermi level can be too high."], "values": {"filled_shells": {"Rh 4d": {"electrons_per_atom": 8.9, "centre_eV": -1.68, "lower_mark_eV": -3.1, "upper_mark_eV": -0.6}}, "states_at_the_fermi_level_per_eV_per_atom": 0.49, "mean_states_per_eV_per_atom_in_ranges_from_the_fermi_level": {"−1.5 to 0 eV": 1.54, "−0.3 to 0 eV": 0.52, "0 to 0.3 eV": 0.48, "0 to 1.5 eV": 0.29}, "shares_at_the_fermi_level_percent": {"Rh 4d": 65, "Ca 3d": 5, "the rest": 30}, "states_at_the_fermi_level_per_eV_per_atom_of_its_element": {"Ca 3d": 0.19, "Rh 4d": 0.63}}, "structure": {"cell": {"a": 4.473, "c": 6.358}, "sites": [["Ca", "1a", 0, 0, 0], ["Mg", "1b", 0, 0, 0.5], ["Mg", "1c", 0.5, 0.5, 0], ["Mg", "1d", 0.5, 0.5, 0.5], ["Rh", "4i", 0, 0.5, 0.2653]], "relaxed_in": "r²SCAN", "starting_structure": "a calculated one from the Alexandria database"}, "ground_state": {"method": "r²SCAN", "program": "our DFT code", "energy_above_hull_meV_per_atom": 82, "magnetic_order": "none"}, "notes_on_the_results": {"notes": ["Within 1.5 eV of the Fermi level the density of states, per eV and atom and averaged over about 0.1 eV, is highest (2.10) at −1.25 eV. It stays above half of that from −2.93 to −0.38 eV, which reaches beyond those 1.5 eV. Within 1.5 eV of the Fermi level it is lowest (0.18) at +1.00 eV."]}, "run_times": {"this_property": ["Our DFT code, r²SCAN single point with density of states, 2 runs (8 atoms, 384 k-points, 2,475-point k-mesh for the density of states): 8 to 10 s each on 16 vCPUs (AMD EPYC).", "Of these, the runs added for the analysis of the shells (methods run: r²SCAN) used 2.7 vCPU-minutes.", "Of these, the runs added for the analysis of the Fermi level (methods run: r²SCAN) used 2.1 vCPU-minutes.", "A calculation may also rest on runs that weren't added for it."]}}